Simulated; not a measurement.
{"fragment": "BH2", "formula": "BH2", "covered_by": "Cl*, 7 in the cell, or 7.0 a nm²", "face": "Rh(111)", "about": "Part of a network of reactions for the thermal atomic layer deposition of Rh on itself. The slab was cut from the crystal at rev-vdW-DF2's lattice (a = 3.811 Å), and is 6.6 Å thick, with its lowest 50% of atoms held. In rev-vdW-DF2's tests of this slab with Cl, CO and an adatom, a finer k-mesh than the energies' moved an energy of adsorption by up to 0.01 eV (0.6%), a wider cell (where the site was the same) by 0.04 eV (2.1%), and more held layers by 0.06 eV (3.0%), where the percentages are of those energies' mean size. The clean slab has no moment in rev-vdW-DF2, but r²SCAN+rVV10 has a magnetic state that is 3 meV an atom lower, which isn't used.", "method": "Plane-wave PAW DFT in our DFT code. rev-vdW-DF2 made the structures and vibrations, from starts that learned potentials proposed, and r²SCAN+rVV10, optB88-vdW and RPBE are single points on those structures. optB88-vdW is close kin to rev-vdW-DF2, so their agreement shows little. RPBE has no dispersion, so it binds large fragments too weakly, to the slab and to each other. A star marks what is adsorbed. Energies are electronic, with no zero-point energy unless they say so. PET-MAD ran with D3 dispersion. The slab is Rh64, with its lowest 32 atoms held, in a cell of 1.01 nm² by 22.5 Å, with a dipole correction. Its k-mesh is 2×2 shifted for structures and 3×3 shifted for energies, which are extrapolated from a Gaussian smearing of 0.2 eV. Each energy had a search for lower electronic states. rev-vdW-DF2's also tested for a magnet, and the other methods have spin only where it found one. In a bond or a structure the slab's atoms are marked (s) and the layer's (l), and z is from the slab's highest atom under the layer alone. Atoms count as bonded within 1.22 times the sum of their covalent radii plus 0.1 Å, and hollows of different stacking aren't told apart. Wavenumbers are with the slab held still, so by the reduced mass the stretch of a bond to one of its atoms is too low, by up to about half where that atom is much the lighter. The layer is held still too, so the stretch of a heavy atom's bond to one of its light atoms can be several times too low. The layer's copies are spectators, and whatever the equation names is added to them. Every structure has that same count, which stay whole on the slab but are arranged anew, and its energy is taken against the layer alone, as its own search arranged it, which needn't be the lowest way. What is added can squeeze the spectators into the rest of a small cell, which can cost more than on a wide face at this coverage. Only a metal atom that is added, bare or in a complex, may bond to spectators, and not if one of its ligands is their like. Any other bond to one counts as another species, and so as another step. Whether such a layer would form, or last at a process's temperature, isn't tested here.", "the_layer_alone_in_rev-vdW-DF2": {"copies_by_their_bonds": {"Cl to 2 Rh": 5, "Cl to 3 Rh": 2}}, "known_errors": ["Against 9 binding energies of H, O and small molecules on Ru, Rh and Ir, derived from measurements, the mean absolute error was 0.33 eV (29% of the mean size) in rev-vdW-DF2, 0.49 (43%) in r²SCAN+rVV10, 0.33 (29%) in optB88-vdW and 0.29 (25%) in RPBE. In rev-vdW-DF2, all of them were too strong. RPBE's error is mostly that of NH₃ and two alkanes, which it binds too weakly or not at all. In rev-vdW-DF2, 7 differences between them of over 0.2 eV (0.61 on average) were 25% off, and 100% had the right sign. So rev-vdW-DF2 missed our pass mark (0.2 eV and 25%, with differences under 50% off and 85% right in sign). Trends between faces are barely tested. No measured case had a halogen, a precursor or a large ligand, or was on Mo or a compound.", "That check is of clean faces. Among spectators only two values were checked, water's binding among O on Ru and CO's barrier to burning among O on Rh (with 0.44 of a layer, against the measured 0.5), and the mean absolute error was 0.18 eV (20% of the mean size) in rev-vdW-DF2, 0.33 (37%) in r²SCAN+rVV10, 0.18 (21%) in optB88-vdW and 0.27 (30%) in RPBE. These are too few for a pass.", "A lower arrangement may exist. A fragment that is no step's reactant has seldom had such a start.", "Of 161 random states and tops on covered faces, a search twice as long from another seed found one lower by over 0.1 eV for 29 (18%), by 1.12 eV at most, and only a higher one for 25. It found one for 1 of the 2 that had none.", "In 14 random cases with no spin in the narrower cells, VASP's r²SCAN+rVV10 gave the saddles' heights over their two ends within 0.008 eV of this program's on average (1.0% of their mean size), and 0.04 eV at worst."], "search": "The learned potential PET-MAD relaxed 72 starts, and then 32 changes to the lowest. One more had DFT's state on the clean face, held while the spectators settled. Some were set aside, as it bonded to a spectator (27 starts); a spectator rose out of contact with the slab (1 start); it broke up (1 start). Another learned potential relaxed the lowest again. DFT relaxed 5 of the proposed structures.", "reaction": "BH3(g) → BH2* + 0.5 H2(g)", "its_energy_eV": {"covered": {"rev-vdW-DF2": -1.54, "r²SCAN+rVV10": -1.68, "optB88-vdW": -1.37, "RPBE": -0.91, "range": "0.77 eV, 56% of their mean size (0.31 eV without RPBE)", "signs": "agree"}, "clean": {"rev-vdW-DF2": -2.29, "r²SCAN+rVV10": -2.53, "optB88-vdW": -2.11, "RPBE": -1.83}}, "rise_from_the_clean_face_eV": {"rev-vdW-DF2": 0.75, "r²SCAN+rVV10": 0.85, "optB88-vdW": 0.75, "RPBE": 0.92, "range": "0.17 eV, 21% of their mean size (0.10 eV without RPBE)", "signs": "agree"}, "in_rev-vdW-DF2": {"bonded": "B to 3 Rh; H to 1 Rh", "bonded_on_the_clean_face": "B to 3 Rh; H to 1 Rh", "bonds_to_the_slab_Å": {"B1–Rh(s)": [2.08, 2.11, 2.13], "H3–Rh(s)": [1.63]}, "own_bonds_Å": {"B1–H2": 1.2, "B1–H3": 1.47}, "bader_charge_e": 0.2, "bader_charges_e": {"B1": 0.89, "H2": -0.53, "H3": -0.16}, "work_function_eV": {"the_layer_alone": 5.65, "with_it": 5.68}, "wavenumbers_cm-1": "328 341 468 524 663 691 989 1856 2541", "to_the_nearest_spectators_Å": ["H3–Cl(l) 2.79", "B1–Cl(l) 3.12", "B1–Cl(l) 3.26"], "structure_Å": "B1 0.00 0.00 1.47; H2 0.04 -0.27 2.64; H3 0.07 1.46 1.62; Rh(s) -1.38 -0.89 0.12; Rh(s) -0.03 1.47 -0.01; Rh(s) 1.32 -0.87 0.08; Cl(l) -2.38 2.75 1.96; Cl(l) -2.28 -2.05 2.00; Cl(l) 2.75 -1.70 1.86"}, "run_times": ["a search for a fragment's layers with the learned potential PET-MAD (80 atoms): 1,320 s on 16 vCPUs (AMD EPYC).", "anneals by molecular dynamics, and relaxations with a learned potential, and not DFT (71 atoms): 82 s on one shared H100.", "relaxations with a learned potential, and not DFT, 2 runs (71 to 74 atoms): 2 s each on one shared H100.", "rev-vdW-DF2 relaxation of a slab in our DFT code, 9 runs (71 to 74 atoms): 32 to 183 s each on 16 vCPUs (AMD EPYC, Intel Xeon).", "rev-vdW-DF2 single point on a slab in our DFT code, with a search for lower electronic states, 3 runs (71 to 74 atoms): 17 to 889 s each on 16 vCPUs (AMD EPYC, Intel Xeon).", "a search for a fragment's poses with the learned potential PET-MAD (67 atoms): 87 s on 16 vCPUs (AMD EPYC).", "a search for a fragment's poses among spectators with the learned potential PET-MAD (74 atoms): 647 s on 16 vCPUs (Intel Xeon).", "a search for spectators' places around a held fragment with the learned potential PET-MAD (74 atoms): 101 s on 16 vCPUs (AMD EPYC).", "r²SCAN+rVV10 single point on a slab in our DFT code, with a search for lower electronic states, 2 runs (71 to 74 atoms): 145 to 243 s each on 16 vCPUs (AMD EPYC).", "optB88-vdW single point on a slab in our DFT code, with a search for lower electronic states, 2 runs (71 to 74 atoms): 40 to 63 s each on 16 vCPUs (AMD EPYC).", "RPBE single point on a slab in our DFT code, with a search for lower electronic states, 2 runs (71 to 74 atoms): 42 to 50 s each on 16 vCPUs (AMD EPYC).", "rev-vdW-DF2 force constants of an adsorbate by finite differences in our DFT code (74 atoms): 486 s on 16 vCPUs (Intel Xeon)."]}